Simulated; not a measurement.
{"formula": "Rb2Li2SeS", "space_group": "P4mm", "property": "band gap", "method": {"name": "HSE06, without phonons or spin–orbit coupling, but for the values that name the coupling", "program": "dft", "known_error": "In our tests on 150 semiconductors to which it gave 1 to 4 eV, HSE06 missed the measured gap by 0.3 eV on average, and was up to about 1 eV too narrow in ionic ones."}, "notes": ["In our tests on 16 gaps under 4 eV, HSE06 with the coupling was 0.2 eV narrower than measured on average, and it can be 1 eV narrower in an ionic crystal."], "structure": {"cell": {"a": 4.478, "c": 7.331}, "sites": [["Rb", "1a", 0, 0, 0], ["Rb", "1b", 0.5, 0.5, 0.3136], ["Li", "2c", 0.5, 0, 0.6685], ["Se", "1a", 0, 0, 0.4816], ["S", "1b", 0.5, 0.5, 0.84]], "relaxed_in": "r²SCAN+rVV10", "starting_structure": "a calculated one from the Open Quantum Materials Database"}, "values": {"band_gap_eV": 3.62, "gap_type": "indirect", "valence_top_at": "Z", "conduction_bottom_at": "Γ", "least_direct_gap_eV": 3.69, "least_direct_gap_at": "Γ", "band_gap_with_spin_orbit_eV": 3.54}, "ground_state": {"method": "r²SCAN+rVV10", "program": "dft", "energy_above_hull_meV_per_atom": 5, "band_gap_eV": 3.17, "magnetic_order": "none"}, "notes_on_the_results": {"notes": ["The gap with spin–orbit coupling is HSE06's, less the 0.08 eV that the coupling takes from the gap in r²SCAN on this structure."]}, "run_times": {"this_property": ["HSE06 single point with band energies (6 atoms, 75 k-points, bands at 2 k-points): 10 s on 16 vCPUs (Intel Xeon).", "r²SCAN single point, 2 runs (6 atoms): 5 s (64 k-points) and 8 s (294 k-points) on 4 vCPUs (Intel Xeon).", "r²SCAN single point with band energies, 2 runs (6 atoms, 64 k-points): 5 s (bands at 11 k-points) and 10 s (bands at 64 k-points) on 4 vCPUs (Intel Xeon).", "r²SCAN+SOC single point with band energies (6 atoms, 64 k-points, with a search for the band edges over many further k-points): 27 s on 16 vCPUs (Intel Xeon).", "Together these used 12 vCPU-minutes.", "Of these, the runs added for a study of the band edges with spin–orbit coupling (methods run: r²SCAN, r²SCAN+SOC) used 9.1 vCPU-minutes.", "A calculation may also rest on runs that weren't added for it."]}}